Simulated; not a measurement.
{"formula": "RbAuBr2Cl", "space_group": "I4/mmm", "property": "effective masses", "method": {"name": "r²SCAN+rVV10 without spin–orbit coupling or phonons, as the bare bands' conductivity masses, averaged over each edge's carriers at 300 K", "program": "The DFT code and BoltzTraP2 26.3.1", "known_error": "We have no test on the edges of a gap that may lie between d levels, whose masses depend strongly on the functional."}, "notes": ["A carrier's mass is the harmonic mean over directions.", "The distance to the next band is the least at one k-point, among the states within 0.1 eV of the edge.", "Spin–orbit coupling on its heavy atoms can change the masses markedly.", "Values are capped at 50 mₑ. A heavier mass is only rough, and the interpolation's noise can make it far too light.", "Coordinates of k are in the reciprocal axes of the conventional cell."], "caution": "Some of these results are doubtful; see the notes after them.", "values": {"electron_mass_mₑ": 0.14, "electron_masses_by_direction_mₑ": {"in the ab plane": 0.09, "along c": "over 50"}, "electron_density_of_states_mass_mₑ": 1.2, "effective_density_of_conduction_states_at_300_K_per_cm3": 3.5e+19, "conduction_bottom_at": "near k = (0.49, 0, 0.08)", "distance_to_the_next_conduction_band_eV": 2.72, "hole_mass_mₑ": 0.14, "hole_masses_by_direction_mₑ": {"in the ab plane": 0.1, "along c": 0.93}, "hole_density_of_states_mass_mₑ": 0.64, "effective_density_of_valence_states_at_300_K_per_cm3": 1.3e+19, "valence_top_at": "near k = (0.4, 0, 0)", "distance_to_the_next_valence_band_eV": 0.94}, "structure": {"cell": {"a": 7.596, "c": 10.71}, "sites": [["Rb", "4d", 0, 0.5, 0.25], ["Au", "2a", 0, 0, 0], ["Au", "2b", 0, 0, 0.5], ["Br", "8h", 0.2318, 0.2318, 0], ["Cl", "4e", 0, 0, 0.2836]], "relaxed_in": "r²SCAN+rVV10", "starting_structure": "a calculated one from the Open Quantum Materials Database"}, "ground_state": {"method": "r²SCAN+rVV10", "program": "dft", "energy_above_hull_meV_per_atom": 0, "magnetic_order": "none"}, "notes_on_the_results": {"notes": ["Electrons, whose edge lies at a point near k = (0.49, 0, 0.08): 0.090 mₑ in the ab plane and 220 along c, with a harmonic mean of 0.14. Their density-of-states mass, with all bands and valleys, is 1.25 mₑ. At the edge's own wavevector, the next band lies 3.12 eV higher. Among the states within 0.1 eV of the edge, that vertical distance falls to about 2.72 eV.", "The gap of these bands, 0.29 eV, is well under HSE06's with spin–orbit coupling, 0.57, so a light band's mass is probably too light.", "The remaining notes are on the crystal's structure and ground state.", "In r²SCAN+rVV10, a gap as narrow as this crystal's is often half the real one, or less."]}, "run_times": {"this_property": ["r²SCAN+rVV10 single point with band energies, 2 runs (10 atoms, 75 k-points): 25 s (bands at 1 k-point) and 38 s (bands at 27 k-points) on 4 vCPUs (Intel Xeon).", "r²SCAN+rVV10 single point with band energies, 5 runs (10 atoms, 75 k-points): from 18 s (bands at 117 k-points) to 38 s (bands at 320 k-points) on 16 vCPUs (Intel Xeon), summing to 2.3 min.", "BoltzTraP2, band interpolation and Boltzmann transport (10 atoms, 2 bands, 613 irreducible k-points): 13 s on 4 vCPUs (AMD EPYC).", "Together these used 42 vCPU-minutes."]}}